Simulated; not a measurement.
{"formula": "Ba2HfO2S2", "space_group": "I4/mmm", "property": "infrared spectrum", "method": {"name": "r²SCAN, from the harmonic vibrations at Γ and the Born charges", "program": "dft", "known_error": "In our tests of r²SCAN on 200 measured infrared and Raman lines of 41 crystals, half of the frequencies were within 1.6% and nine in ten within 7%, soft ones worst, but no intensity was compared with a measurement."}, "notes": ["By symmetry, the optical modes are 2A1g + 2Eg, seen in Raman spectra alone; 3A2u + 4Eu, seen in infrared spectra alone; and B2u, seen in neither.", "Only a few kinds of bond are examined in naming a mode's motion, so it may also stretch others.", "The lines are at their harmonic, transverse frequencies. Stability away from Γ wasn't calculated. Intensities are areas, averaged over directions and for a mole of the formula as it's written. A relative one has the largest as 100, and is null where symmetry forbids the line. Brackets give the direction of the field that is absorbed. Only the main shares of the kinetic energy are given.", "The values leave out spin–orbit coupling.", "The remaining notes are on the crystal's structure and ground state.", "The gap in r²SCAN is typically 20 to 30% too narrow, by our tests.", "With spin–orbit coupling a gap in r²SCAN is usually too narrow, so it needn't be nearer the real one than the gap without."], "values": {"infrared_active_lines": 7, "strongest_line_cm-1": 143, "its_intensity_km_per_mol": 2571, "total_intensity_km_per_mol": 5894, "highest_polar_longitudinal_frequency_cm-1": 453, "lines": [{"frequency_cm-1": 58, "symmetry": "Eu (⊥ c)", "relative_intensity": 57, "raman_active": false, "kinetic_energy": "Hf 63%", "motion": "stretches Hf–O"}, {"frequency_cm-1": 81, "symmetry": "Eg", "relative_intensity": null, "raman_active": true, "kinetic_energy": "Ba 89%"}, {"frequency_cm-1": 101, "symmetry": "A2u (∥ c)", "relative_intensity": 5, "raman_active": false, "kinetic_energy": "Ba 50%, Hf 35%"}, {"frequency_cm-1": 110, "symmetry": "A1g", "relative_intensity": null, "raman_active": true, "kinetic_energy": "Ba 100%"}, {"frequency_cm-1": 143, "symmetry": "Eu (⊥ c)", "relative_intensity": 100, "raman_active": false, "kinetic_energy": "O 71%, Ba 24%"}, {"frequency_cm-1": 223, "symmetry": "Eu (⊥ c)", "relative_intensity": 4, "raman_active": false, "kinetic_energy": "S 72%, O 15%"}, {"frequency_cm-1": 225, "symmetry": "A2u (∥ c)", "relative_intensity": 37, "raman_active": false, "kinetic_energy": "S 69%, Hf 27%"}, {"frequency_cm-1": 227, "symmetry": "Eg", "relative_intensity": null, "raman_active": true, "kinetic_energy": "S 89%"}, {"frequency_cm-1": 269, "symmetry": "B2u", "relative_intensity": null, "raman_active": false, "kinetic_energy": "O 100%"}, {"frequency_cm-1": 307, "symmetry": "A1g", "relative_intensity": null, "raman_active": true, "kinetic_energy": "S 100%"}, {"frequency_cm-1": 366, "symmetry": "Eu (⊥ c)", "relative_intensity": 19, "raman_active": false, "kinetic_energy": "O 95%", "motion": "stretches Hf–O"}, {"frequency_cm-1": 367, "symmetry": "A2u (∥ c)", "relative_intensity": 8, "raman_active": false, "kinetic_energy": "O 84%"}]}, "structure": {"cell": {"a": 4.314, "c": 15.804}, "sites": [["Ba", "4e", 0, 0, 0.3682], ["Hf", "2a", 0, 0, 0], ["O", "4c", 0, 0.5, 0], ["S", "4e", 0, 0, 0.1627]], "relaxed_in": "r²SCAN", "starting_structure": "a calculated one from the Alexandria database"}, "ground_state": {"method": "r²SCAN", "program": "dft", "energy_above_hull_meV_per_atom": 87, "magnetic_order": "none"}, "notes_on_the_results": {"notes": ["The Born charges, as means over directions and each element's atoms, are 2.60 for Ba, 5.65 for Hf, −2.95 for O and −2.48 for S. A line's dipole needn't follow from the mean Born charges, since their principal values run from −4.98 to −1.89 for O."]}, "run_times": {"this_property": ["r²SCAN DFPT Γ-point phonons, permittivity and Born charges with their ground state (7 atoms, 100 k-points, further k-points of its own for the field's response): 23 s on 16 vCPUs (Intel Xeon)."]}}